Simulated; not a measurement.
{"formula": "Cu4In3AlSe8", "space_group": "P1", "property": "relaxed structure and formation energy", "method": {"name": "r²SCAN", "program": "dft", "known_error": "On compounds other than oxides and halides in our tests, it missed measured formation enthalpies by 0.06 eV per atom and volumes by 1.6% on average. Its competing phases and elements may have used any of our builds. Put on one zero, their energies agreed within 0.13 meV per atom in nine of ten, but about one magnetic run in fifty ended in another state."}, "notes": ["A learned potential took the relaxation's first steps, and DFT finished it. No distortion of lower symmetry was looked for, except any that an order of spins or orbitals brings, so the crystal may be unstable against one.", "The hull is built from a list of measured and predicted phases of these elements, in the same method. Most of those were relaxed by a learned potential and then loosely by DFT, which in a few left the potential's cell as it was.", "In our tests the cohesive energies of 22 transition metals missed by 0.4 eV per atom on average, and a compound carries its elements' errors in proportion.", "A label such as Cu1 counts that element's sites, in the structure's order.", "Our list of phases has no other structure of this formula, so none was compared.", "The relaxed crystal is itself among the listed phases, one from the Materials Project.", "r²SCAN puts Cu's and Ag's filled d levels too high, so such a compound's gap is typically 0.6 to 1.1 eV too narrow, and can close."], "caution": "Some of these results are doubtful; see the notes after them.", "values": {"formation_energy_eV_per_atom": -0.604, "energy_above_hull_meV_per_atom": 3, "cohesive_energy_eV_per_atom": 3.52, "band_gap_eV": 0.32, "density_g_per_cm3": 5.48, "volume_Å3_per_atom": 23.79, "magnetic_order": "none", "dimensions_of_bonding": 3, "is_polar": true, "nearest_neighbours_Å": {"Cu–Se": 2.41, "Al–Se": 2.42, "In–Se": 2.6}, "neighbours": {"Cu1, Cu2, Cu3 and Cu4": "4 Se at 2.41 to 2.44 Å [CuSe₄ tetrahedron, angles 102 to 115°]", "In1, In2 and In3": "4 Se at 2.60 to 2.62 Å [InSe₄ tetrahedron, angles 106 to 113°]", "Al": "4 Se at 2.42 Å [AlSe₄ tetrahedron]", "Se1, Se3, Se6 and Se8": "1 Al at 2.42 Å, 2 Cu at 2.42 to 2.44 Å and 1 In at 2.62 Å", "Se2, Se4, Se5 and Se7": "2 Cu at 2.41 to 2.43 Å and 2 In at 2.60 to 2.62 Å"}, "shortest_distances_of_other_pairs_Å": {"Cu–Cu": 3.97, "Cu–In": 3.98, "Cu–Al": 4.0}, "lowest_mixture_of_other_formulas": [{"formula": "CuInSe2", "space_group": "I-42d", "share_of_atoms": 0.75, "formation_energy_eV_per_atom": -0.559, "structure_is_from": "the Materials Project"}, {"formula": "CuAlSe2", "space_group": "I-42d", "share_of_atoms": 0.25, "formation_energy_eV_per_atom": -0.753, "structure_is_from": "the Materials Project"}], "energy_above_that_mixture_meV_per_atom": 3}, "measured": ["Measured on CuIn0.75Al0.25Se2 (alloy, I-42d): band gap 1.25 eV (film, long-wavelength edge of solar-cell quantum efficiency).", "Measured on CuIn0.75Al0.25Se2 (alloy, I-42d): band gap 1.2 eV (film, optical transmission)."], "structure": {"cell": {"a": 5.749, "b": 7.049, "c": 10.761, "alpha": 90.12, "beta": 74.51, "gamma": 65.94}, "sites": [["Cu", "1a", 0, 0, 0], ["Cu", "1a", 0.1216, 0.1317, 0.6359], ["Cu", "1a", 0.4911, 0.5154, 0.5113], ["Cu", "1a", 0.6203, 0.6337, 0.1257], ["In", "1a", 0.2436, 0.2579, 0.2559], ["In", "1a", 0.3764, 0.3822, 0.8757], ["In", "1a", 0.8658, 0.8826, 0.3855], ["Al", "1a", 0.7485, 0.7571, 0.7556], ["Se", "1a", 0.0646, 0.8212, 0.5824], ["Se", "1a", 0.192, 0.929, 0.1792], ["Se", "1a", 0.3131, 0.0494, 0.815], ["Se", "1a", 0.4141, 0.2142, 0.461], ["Se", "1a", 0.5906, 0.3169, 0.0656], ["Se", "1a", 0.7085, 0.4501, 0.6821], ["Se", "1a", 0.7719, 0.5723, 0.317], ["Se", "1a", 0.912, 0.7076, 0.9435]], "relaxed_in": "r²SCAN", "before_relaxation": {"source": "a calculated one from the Materials Project", "space_group": "P1", "cell": {"a": 5.83, "b": 7.116, "c": 10.888, "alpha": 89.78, "beta": 74.47, "gamma": 65.82}, "sites": [["Cu", "1a", 0, 0, 0], ["Cu", "1a", 0.1222, 0.1264, 0.6286], ["Cu", "1a", 0.4972, 0.504, 0.5042], ["Cu", "1a", 0.6251, 0.6276, 0.1255], ["In", "1a", 0.2487, 0.2521, 0.2521], ["In", "1a", 0.3732, 0.3777, 0.8742], ["In", "1a", 0.874, 0.8762, 0.3798], ["Al", "1a", 0.7485, 0.7519, 0.752], ["Se", "1a", 0.0689, 0.8114, 0.5787], ["Se", "1a", 0.201, 0.9224, 0.1735], ["Se", "1a", 0.3127, 0.0427, 0.8101], ["Se", "1a", 0.4189, 0.206, 0.4571], ["Se", "1a", 0.5941, 0.3146, 0.0633], ["Se", "1a", 0.7079, 0.4457, 0.6786], ["Se", "1a", 0.7765, 0.5654, 0.3141], ["Se", "1a", 0.9084, 0.7078, 0.9411]]}}, "notes_on_the_results": {"notes": ["Through their 4 Se, Cu1 and Cu3 each share corners with 4 Cu (Cu–Se–Cu 110 to 119°), 6 In and 2 Al. Through its 4 Se, Cu2 shares corners with 4 Cu (Cu–Se–Cu 110 to 116°), 5 In and 3 Al. Through its 4 Se, Cu4 shares corners with 4 Cu (Cu–Se–Cu 113 to 119°), 7 In and 1 Al. Through its 4 Se, In1 shares corners with 8 Cu and 4 In (In–Se–In 103 to 104°). Through its 4 Se, In2 shares corners with 8 Cu, 1 In (In–Se–In 104°) and 3 Al. Through its 4 Se, In3 shares corners with 8 Cu, 3 In (In–Se–In 103°) and 1 Al. Through its 4 Se, Al shares corners with 8 Cu and 4 In.", "The formation energy is relative to fcc Cu, tetragonal In, fcc Al and trigonal Se.", "No moments survive from a start with parallel spins.", "Whether the band gap is direct is left open, since the calculated cell is nearly 2 copies of a smaller one, whose bands it folds together."]}, "run_times": {"relaxation_and_ground_state": ["The learned potential PET-MAD, first guess at the structure, which DFT may not use (16 atoms): 11 s on 4 vCPUs (AMD EPYC).", "r²SCAN single point, 4 runs (16 atoms): from 14 s (40 k-points, spin-polarised, light settings) to 35 s (120 k-points) on 16 vCPUs (AMD EPYC), summing to 1.7 min.", "r²SCAN single point (16 atoms, 40 k-points, light settings): 25 s on 4 vCPUs (AMD EPYC).", "r²SCAN relaxation (16 atoms, 60 k-points, 4 steps): 22 s on 16 vCPUs (AMD EPYC).", "r²SCAN single point with band energies, 3 runs (16 atoms, 72 k-points): from 25 s (bands at 7 k-points) to 43 s (bands at 226 k-points) on 16 vCPUs (AMD EPYC), summing to 96 s.", "Together these used 61 vCPU-minutes."]}}